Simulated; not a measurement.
{"property": "core-level binding energies and their shifts (XPS)", "surface": "hydroxylated wurtzite ZnO(10-10), with 3.0 terminal OH, 3.0 bridging OH and 3.0 H₂O per nm²", "species": "What this step leaves on the surface.", "step": "First ligand exchange, on hydroxylated wurtzite ZnO(10-10), with 3.0 terminal OH, 3.0 bridging OH and 3.0 H₂O per nm²: AlMe₂(OiPr) monomer binds at O–H and loses Me as CH₄", "equation": "O–H* + AlMe₂(OiPr) → O–AlMe(OiPr)* + CH₄", "notation": "A star marks what is bound to the surface. Me is methyl and OiPr is isopropoxo. AlMe₂(OiPr) arrives as a monomer. Such compounds can form dimers or chains, and the energies leave out what it takes to part those.", "molecules": ["AlMe₂(OiPr), isopropoxodimethylaluminium (DMAI)", "CH₄, methane"], "structure_from": "r²SCAN+rVV10 in our DFT code relaxed it, after a search with a learned potential. In that functional the step's energy is -3.50 eV, where a negative one is downhill. That doesn't show that the step occurs, and the product may have lower forms.", "series": ["Core levels after a step on several surfaces: AlMe₂(OiPr) monomer binds at X–H and loses Me as CH₄, changing the surface", "Core levels after a step on hydroxylated wurtzite ZnO(10-10), with 3.0 terminal OH, 3.0 bridging OH and 3.0 H₂O per nm²: a precursor of Al binds at O–H and loses Me as CH₄, changing the rest of the precursor"], "slab": "The slab was cut from the bulk crystal, with 4 bilayers, of which the lowest 2 are held. Water was partly split on it, at places that were sought with the learned potential PET-MAD and ranked in r²SCAN+rVV10. Its back has the same ending, which is held too. Here its cell has 81 O, 64 Zn, 41 H, Al and 4 C in all, on 1.34 nm², which makes 0.75 of the added species per nm².", "definition": "A binding energy is the energy that takes one electron out of that atom's core shell, with the other electrons relaxed and the nuclei held, as in the main line of an X-ray photoelectron spectrum (XPS). It counts from the clean face's vacuum level, with the substrate's own lines held where they are on the clean face, as spectra are aligned in practice. A measured spectrum counts from the sample's Fermi level, and so lies several eV lower, so it's the distances between the lines here, the substrate's included, that compare with one. A shift is this line less the other, so that a positive one is a higher binding energy. Its initial-state part is the change in the depth of the shell's Kohn–Sham level without a hole, and its final-state part is the rest, which is negative where the hole is better screened. Satellites, multiplets and vibrations are left out.", "method": "Plane-wave PAW DFT in VASP 6.6.1, in r²SCAN, HSE06 and PBEsol, all on that one structure, with a cutoff of 450 eV, real-space projectors, Gaussian smearing of 0.05 eV, the Γ point, and the Coulomb kernel cut off across the vacuum. The PAW files are O, Zn, H, Al_GW and C. Each energy is the difference of two self-consistent total energies, with and without the hole (ΔSCF). The hole is spherical and has no spin, and the rest of the core is frozen. The runs have no spin. The electron leaves the slab. Our own classical correction turns the thin slab, with a hole in every cell, into a thick solid with one hole. It treats the hole as a charge in a layered dielectric (after Komsa and Pasquarello, Phys. Rev. Lett. 110, 095505, 2013), whose permittivity is the slab's own answer to a field in r²SCAN. With a hole the bands' fillings are held, with few or no empty bands, so VASP's warnings of too few bands and of their order are expected. The energy is minimised until a step gains under 3 meV, or for at most 16 steps (twice, if those still gain over 30), in PBEsol from the ground state's orbitals, and then in each other functional from the last one's. That aims at the state which grows out of the ground state, though where the hole pulls an empty level down, electrons can drift into it. Charges are Bader's, from critic2, and count the hole's own. They're only a rough guide to a shift, since a hole makes its atom's basin swell, and the border between two atoms of one element moves easily. So a species' gain of Bader electrons overstates what the hole draws from the slab, most of all where its atom is bonded to the surface. A bond here is a distance within about 0.4 Å of the sum of two covalent radii. For H that is 0.3 Å, so a line's fragment may be named without an H that bridges to the surface.", "scale": "The calculation gives only differences, so each functional is made to match one measured line of each element, which no shift depends on: Al 2p3/2 at 72.7 eV from the Fermi level in aluminium (as given by Preobrajenski et al., 2021), with HSE06 made to match r²SCAN on AlCl3 gas instead; O 1s at 539.9 eV in H2O gas (as given by Ozaki et al., 2016); C 1s at 290.84 eV in CH4 gas (as given by Wang and Chong, 2025); Zn 2p3/2 at 1021.8 eV from the Fermi level in zinc (as given by the X-Ray Data Booklet), with HSE06 made to match r²SCAN on ZnMe2 gas instead. ", "known_errors": "Our lab check was on OH, water and small molecules on oxides, half of them on TiO₂. r²SCAN missed 14 measured shifts between two lines of one element in one sample by 0.30 eV on average, or 11% of their mean size (HSE06 by 0.31 eV and PBEsol by 0.29 eV), and by 1.1 at most, and had the right sign in 14 of the 14 of 0.2 eV or more. It missed 4 distances between lines of unlike elements by 0.34 eV on average, or 0.16% (HSE06 by 0.26 eV and PBEsol by 0.53 eV), and by 0.5 at most. That met our own marks. It had no case like this one, with such a species on this sort of substrate, so these values' errors may be larger. The scale of Al and Zn is set in a metallic crystal, and carries over to other materials less well. On such scales r²SCAN's binding energies of gases were off from measurements by -0.1 to +0.1 eV for Sn, -1.2 to -0.3 eV for Ti, -1.1 to -0.3 eV for Cr, +0.3 to +0.4 eV for Fe and +0.2 to +0.9 eV for Co (at most 0.3%), and no other element was tested. A distance between such a line and another element's has that error too, and shifts between like compounds should be surer. On the molecules by which we chose the PAW files, r²SCAN's shifts differed on average from those of all-electron PySCF, whose whole core relaxes, by 0.15 eV for Al (6%; 6 molecules; 0.09 eV in the final-state part alone), 0.03 eV for O (2%; 8 molecules; 0.05 eV in the final-state part alone), 0.05 eV for C (1%; 10 molecules; 0.03 eV in the final-state part alone) and 0.14 eV for Zn (6%; 3 molecules; 0.29 eV in the final-state part alone). In tests on a few insulators and semiconductors, a line moved by 0.03 eV on average and 0.16 at most with the holes twice as far apart, at the same coverage (21 holes, in PBEsol); by 0.03 eV on average and 0.10 at most with a thicker slab (9 holes, in PBEsol); by 0.01 eV on average and 0.08 at most with a finer k-mesh (15 holes, in PBEsol); by 0.03 eV on average and 0.13 at most with a cutoff of 600 eV and exact projectors (9 holes, in r²SCAN). Between our thin slabs of one compound, the distance of the substrate's own lines from each other varies by up to about 0.4 eV (0.7 in SrTiO₃). No shift of a surface species from a free molecule was checked against measurements, and such a one also has the error of the face's vacuum level. The lines are for this coverage, and include the field of the species in the other cells. In three PBEsol tests outside metals, a quarter of the coverage moved a line by 0.14 to 0.37 eV, or 14 to 27% of the species' change to the vacuum level. A line also depends on its structure: bonds 0.02 Å shorter moved one molecule's Hf 4f by 0.22 eV.", "substrate": {"about": "Its own lines are of a hole on one atom near the clean slab's middle, which is only 6 Å under its outermost atoms, moved by their initial-state shifts to the mean of that element's atoms there.", "binding_energy_eV": {"Zn 2p3/2": {"r²SCAN": 1025.69, "HSE06": 1025.85, "PBEsol": 1025.55}, "O 1s": {"r²SCAN": 534.95, "HSE06": 534.95, "PBEsol": 535.05}}, "electronic_permittivity_in_the_slab's_middle_in_r²SCAN": 4.3, "change_of_the_vacuum_level_from_the_clean_face's_in_r²SCAN_eV": 0.11}, "lines": [{"line": "Al 2p3/2", "atom": "Al1", "which_is": "Al in C4H10AlO, bonded to O and C, and to 2 O of the surface", "atoms_like_it_with_itself": 1, "bond_lengths_ang": {"O": [1.76], "C": [1.95], "surface O": [1.79, 1.81]}, "height_over_the_clean_face's_outermost_heavy_atom_ang": 1.1, "binding_energy_eV": {"r²SCAN": 78.22, "HSE06": 78.24, "PBEsol": 78.03}, "shifts": [{"from": "free AlMe2(OiPr)'s Al bonded to O and 2 C", "eV": {"r²SCAN": -1.22, "HSE06": -1.19, "PBEsol": -1.34}, "initial-state_part_in_r²SCAN_eV": -0.24, "final-state_part_in_r²SCAN_eV": -0.98}], "in_r²SCAN": {"bader_charge_without_and_with_the_hole_e": [2.42, 2.76], "species'_gain_of_bader_electrons_with_the_hole": 0.26, "correction_for_the_hole's_images_already_included_eV": 3.02}}, {"line": "O 1s", "atom": "O2", "which_is": "O in C4H10AlO, bonded to C and Al", "atoms_like_it_with_itself": 1, "bond_lengths_ang": {"C": [1.42], "Al": [1.76]}, "hydrogen_bonds": ["accepted from O, 1.68 Å from the H"], "height_over_the_clean_face's_outermost_heavy_atom_ang": 0.9, "binding_energy_eV": {"r²SCAN": 535.82, "HSE06": 535.83, "PBEsol": 535.87}, "shifts": [{"from": "the substrate's own line", "eV": {"r²SCAN": 0.86, "HSE06": 0.88, "PBEsol": 0.82}, "initial-state_part_in_r²SCAN_eV": -0.5, "final-state_part_in_r²SCAN_eV": 1.36}, {"from": "free AlMe2(OiPr)'s O bonded to C and Al", "eV": {"r²SCAN": -0.98, "HSE06": -0.92, "PBEsol": -1.05}, "initial-state_part_in_r²SCAN_eV": 0.09, "final-state_part_in_r²SCAN_eV": -1.07}], "in_r²SCAN": {"bader_charge_without_and_with_the_hole_e": [-1.38, -0.78], "species'_gain_of_bader_electrons_with_the_hole": 0.14, "correction_for_the_hole's_images_already_included_eV": 3.01}}, {"line": "C 1s", "atom": "C3", "which_is": "C in C4H10AlO, bonded to H, O and 2 C", "atoms_like_it_with_itself": 1, "bond_lengths_ang": {"H": [1.1], "O": [1.42], "C": [1.52, 1.52]}, "height_over_the_clean_face's_outermost_heavy_atom_ang": 1.4, "binding_energy_eV": {"r²SCAN": 290.94, "HSE06": 291.06, "PBEsol": 290.89}, "shifts": [{"from": "free AlMe2(OiPr)'s C bonded to H, O and 2 C", "eV": {"r²SCAN": -0.95, "HSE06": -0.88, "PBEsol": -1.05}, "initial-state_part_in_r²SCAN_eV": 0.14, "final-state_part_in_r²SCAN_eV": -1.09}], "in_r²SCAN": {"bader_charge_without_and_with_the_hole_e": [0.58, -0.54], "species'_gain_of_bader_electrons_with_the_hole": 0.11, "correction_for_the_hole's_images_already_included_eV": 3.07}}, {"line": "C 1s", "atom": "C4", "which_is": "C in C4H10AlO, bonded to 3 H and Al", "atoms_like_it_with_itself": 1, "bond_lengths_ang": {"H": [1.09, 1.09, 1.1], "Al": [1.95]}, "height_over_the_clean_face's_outermost_heavy_atom_ang": 2.9, "binding_energy_eV": {"r²SCAN": 288.27, "HSE06": 288.38, "PBEsol": 288.31}, "shifts": [{"from": "free AlMe2(OiPr)'s C bonded to 3 H and Al", "eV": {"r²SCAN": -1.3, "HSE06": -1.24, "PBEsol": -1.37}, "initial-state_part_in_r²SCAN_eV": -0.5, "final-state_part_in_r²SCAN_eV": -0.8}], "in_r²SCAN": {"bader_charge_without_and_with_the_hole_e": [-0.7, -1.34], "species'_gain_of_bader_electrons_with_the_hole": 0.1, "correction_for_the_hole's_images_already_included_eV": 3.26}}, {"line": "C 1s", "atom": "C5", "which_is": "C in C4H10AlO, bonded to 3 H and C", "atoms_like_it_with_itself": 2, "bond_lengths_ang": {"H": [1.09, 1.09, 1.09], "C": [1.52]}, "height_over_the_clean_face's_outermost_heavy_atom_ang": 2.0, "binding_energy_eV": {"r²SCAN": 289.33, "HSE06": 289.41, "PBEsol": 289.27}, "shifts": [{"from": "free AlMe2(OiPr)'s C bonded to 3 H and C", "eV": {"r²SCAN": -0.96, "HSE06": -0.89, "PBEsol": -1.06}, "initial-state_part_in_r²SCAN_eV": 0.12, "final-state_part_in_r²SCAN_eV": -1.08}], "in_r²SCAN": {"bader_charge_without_and_with_the_hole_e": [0.06, -1.13], "species'_gain_of_bader_electrons_with_the_hole": 0.09, "correction_for_the_hole's_images_already_included_eV": 3.12}}, {"line": "O 1s", "atom": "O6", "which_is": "surface O bonded to H and Zn, and to Al of the species", "atoms_like_it_with_itself": 1, "bond_lengths_ang": {"H": [1.0], "Zn": [1.97], "species Al": [1.79]}, "hydrogen_bonds": ["donated to O, 1.73 Å from the H"], "height_over_the_clean_face's_outermost_heavy_atom_ang": 0.0, "binding_energy_eV": {"r²SCAN": 536.25, "HSE06": 536.27, "PBEsol": 536.19}, "shifts": [{"from": "the substrate's own line", "eV": {"r²SCAN": 1.3, "HSE06": 1.32, "PBEsol": 1.14}, "initial-state_part_in_r²SCAN_eV": -0.01, "final-state_part_in_r²SCAN_eV": 1.31}], "in_r²SCAN": {"bader_charge_without_and_with_the_hole_e": [-1.44, -0.88], "correction_for_the_hole's_images_already_included_eV": 2.84}}, {"line": "O 1s", "atom": "O7", "which_is": "surface O bonded to H and Zn, and to Al of the species", "atoms_like_it_with_itself": 1, "bond_lengths_ang": {"H": [0.96], "Zn": [1.96], "species Al": [1.81]}, "height_over_the_clean_face's_outermost_heavy_atom_ang": 0.2, "binding_energy_eV": {"r²SCAN": 537.31, "HSE06": 537.33, "PBEsol": 537.2}, "shifts": [{"from": "the substrate's own line", "eV": {"r²SCAN": 2.36, "HSE06": 2.38, "PBEsol": 2.15}, "initial-state_part_in_r²SCAN_eV": 0.58, "final-state_part_in_r²SCAN_eV": 1.78}], "in_r²SCAN": {"bader_charge_without_and_with_the_hole_e": [-1.43, -0.85], "correction_for_the_hole's_images_already_included_eV": 2.88}}], "agreement_of_the_functionals": {"shifts_whose_sign_they_agree_on": 8, "shifts_whose_sign_they_disagree_on": 0, "their_mean_span": "0.15 eV, or 12% of the shifts' mean size"}, "clean_face's_top_atoms'_binding_energies_in_r²SCAN_eV": ["O bonded to H and Zn, 0.0 Å deep: 536.17", "O bonded to 2 H and Zn, 0.0 Å deep: 537.30", "O bonded to H and 3 Zn, 1.6 Å deep: 536.60", "O bonded to 3 Zn, 1.6 Å deep: 534.72", "O bonded to 4 Zn, 2.6 Å deep: 534.95"], "structure": {"about": "In Å, with z along the outward normal. The atoms with lines are numbered, and the rest of the species and the slab's nearest atoms follow.", "cell_ang": [[12.903, 0.0, 0.0], [0.0, 10.392, 0.0], [0.0, 0.0, 27.0]], "atoms": ["Al1 0.00 0.00 0.00", "O2 -0.57 -1.65 -0.20", "C3 -0.05 -2.84 0.36", "C4 0.29 0.76 1.77", "C5 1.37 -2.67 0.88", "O6 1.42 0.13 -1.09", "O7 -1.34 0.87 -0.85", "H 0.39 1.85 1.72", "H 1.20 0.39 2.25", "H -0.54 0.55 2.46", "C -0.99 -3.34 1.46", "H -0.67 -4.31 1.85", "H -2.01 -3.43 1.08", "H -1.00 -2.62 2.28", "H -0.01 -3.60 -0.44", "H 2.04 -2.34 0.08", "H 1.40 -1.94 1.70", "H 1.75 -3.62 1.26", "H -2.18 0.91 -0.37", "H 1.59 -0.76 -1.50", "H -1.30 -1.87 -1.69", "Zn -1.52 1.22 -2.76", "Zn 1.67 1.27 -2.68", "H -1.40 -5.08 -0.35", "O 1.97 -5.15 -1.10", "O -1.93 -5.22 -1.14", "O -1.49 -2.10 -2.65", "O 1.72 -2.02 -2.67", "Zn -1.55 -4.11 -2.68", "Zn 1.73 -3.93 -2.70", "H 2.95 -5.14 -0.90", "O 0.06 0.58 -3.68", "H -3.56 -5.14 -0.92", "O -1.56 3.21 -2.83", "H -1.62 3.73 -1.97", "O 3.30 0.60 -3.62", "Zn 0.16 -1.39 -3.61", "H 1.82 -6.05 -1.53", "O -3.15 0.58 -3.61", "O 0.10 -4.60 -3.62", "H 4.66 0.22 -0.33", "O 1.70 3.18 -2.69"]}, "run_times": ["the ground state of a slab in VASP, in PBEsol and then r²SCAN and then HSE06, with its answer to a field (191 atoms): 4,808 s on 16 vCPUs (AMD EPYC).", "a core hole of a slab in VASP, in PBEsol and then r²SCAN and then HSE06, 7 runs (191 atoms): 2,429 to 4,959 s each on 16 vCPUs (AMD EPYC, Intel Xeon)."]}